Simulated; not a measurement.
{"material": "amorphous Zn₄₀Si₃₃B₂₇ oxide", "family": "silicate glasses and oxynitrides", "design": {"base": "Zn", "second": "B", "second_percent": 27, "third": "Si", "third_percent": 33, "fourth": null, "fourth_percent": 0, "nitrogen": 0}, "nominal_atomic_percent": {"B": 10.95, "O": 59.43, "Si": 13.39, "Zn": 16.23}, "method": "One cell of this glass, which learned potentials quenched from the melt and DFT then relaxed. One cell's values scatter about the glass's. Springs kept the hot anions from pairing. So fast a quench leaves more disorder than a real glass has, and the composition may really crystallise or unmix. VASP then calculated the cells in r²SCAN+rVV10 at one k-point, without spin. A cell counts as relaxed if no force is over 0.15 eV/Å. A learned potential proposes how the ions follow a strain or a field, and directions in which it slides are pinned. That can leave one cell's modulus a fifth too high. The moduli are Voigt's averages, an upper bound. Neighbours are counted within 1.32 times the cation's usual distance to its three nearest anions, and their means are over the cations. The mean bond length averages each kind of bond's median. The formation energy is from the elements' crystals and molecules, whose runs had their own cutoff and k-meshes, with no correction. The electrons' responses are plain r²SCAN's. The spectrum is of independent electrons on a finer mesh, with the empty bands raised by HSE06's shift. Tauc's line is fitted where α is 30,000 to 200,000 per cm, and no gap is given where it ends well below the cells' lowest transitions. The index is at 633 nm, from ε∞ in a finite field, with that spectrum's dispersion.", "check_against_measurements": {"summary": "Against measurements on dense films and bulk glasses of oxides and oxynitrides, this method's mean error, and its root-mean-square error in a change, were: density 1% low and 5% (45 cases); Young's modulus 18% low and 21% (29 cases); index 1% high and 3% (34 cases); dielectric constant κ 3% low and 37% (76 cases); Tauc gap 13% low and 23% (31 cases, and 1 with no value). Over amorphous materials of all sorts, they were 1% high and 2% for 50 bond lengths, and 1% high and 13% for 53 coordination numbers. No formation energy or thermal conductivity was compared.", "properties": {"density": {"bar": "met", "least_change_taken_as_resolved": "12%"}, "Young's modulus": {"bar": "missed, with an error in a change of 21% (23% among films), against a bar of 11% and 64% for predicting no change", "least_change_taken_as_resolved": "26%"}, "refractive index": {"bar": "missed, with an error in a change of 4.1% among films, against a bar of 3.5% and 19% for predicting no change", "least_change_taken_as_resolved": "7%"}, "dielectric constant κ": {"bar": "missed, with an error in a change of 37% (45% among films), against a bar of 15% and 90% for predicting no change", "least_change_taken_as_resolved": "57%"}, "Tauc gap": {"bar": "missed, with an error in a change of 23%, against a bar of 9% and 39% for predicting no change", "least_change_taken_as_resolved": "26%"}, "mean bond length": {"bar": "missed, with an error in a change of 2.7% among films, against a bar of 2% and 22% for predicting no change", "least_change_taken_as_resolved": "4%"}, "mean coordination number": {"bar": "missed, with an error in a change of 13% (15% among films), against a bar of 10% and 69% for predicting no change", "least_change_taken_as_resolved": "17%"}}}, "atoms_in_the_cell": {"B": 12, "O": 60, "Si": 13, "Zn": 16}, "density_g_per_cm3": 3.3, "youngs_modulus_gpa": 66.34, "mean_coordination": 3.878, "mean_bond_length_angstrom": 1.735, "formation_energy_ev_per_atom": -2.368, "static_dielectric_constant": 6.947, "refractive_index": 1.631, "tauc_gap_ev": 4.497, "bulk_modulus_gpa": 47.031, "shear_modulus_gpa": 26.223, "electronic_dielectric_constant": 2.616, "hse06_gap_between_levels_at_gamma_ev": 4.202, "failures": [], "structure_from_the_learned_potential": {"cubic_cell_side_angstrom": 10.837, "positions_angstrom": {"B": [[0.464, 9.193, 6.707], [5.643, 4.131, 1.407], [5.308, 9.613, 5.212], [7.395, 4.881, 3.181], [9.394, 6.639, 3.416], [4.266, 7.502, 6.223], [3.488, 4.992, 2.696], [2.157, 9.976, 8.52], [8.798, 0.762, 1.888], [5.838, 8.432, 3.134], [4.839, 2.473, 10.507], [0.343, 1.014, 2.269]], "O": [[1.695, 2.587, 8.416], [5.159, 6.631, 5.727], [10.456, 9.588, 10.595], [4.563, 8.018, 2.831], [7.301, 3.816, 6.702], [0.906, 9.753, 5.547], [0.606, 7.24, 0.371], [8.058, 1.549, 1.07], [2.942, 10.706, 7.575], [9.767, 3.197, 7.793], [1.014, 9.358, 7.932], [10.478, 5.949, 3.788], [5.337, 0.045, 5.56], [10.314, 3.172, 4.983], [1.535, 5.423, 5.996], [8.206, 1.251, 8.951], [8.401, 1.259, 6.338], [6.827, 4.702, 1.74], [5.095, 1.195, 10.172], [2.879, 9.049, 1.2], [0.757, 10.564, 2.338], [10.786, 2.028, 10.321], [8.264, 4.761, 10.095], [2.228, 5.279, 2.303], [3.296, 7.124, 7.125], [9.454, 5.811, 7.164], [2.796, 9.021, 9.399], [6.304, 5.06, 4.059], [1.689, 0.222, 9.606], [10.251, 8.273, 6.666], [5.642, 4.606, 8.53], [8.123, 3.689, 3.427], [9.872, 1.352, 2.538], [10.496, 0.768, 8.022], [8.833, 7.777, 0.742], [1.49, 4.082, 10.631], [4.404, 4.475, 1.835], [1.911, 7.934, 3.425], [5.934, 9.979, 8.189], [3.669, 6.846, 10.59], [1.171, 2.013, 1.729], [3.239, 10.189, 3.743], [10.184, 3.929, 1.353], [3.701, 5.241, 4.032], [5.744, 3.108, 0.488], [6.167, 9.045, 4.298], [8.58, 10.243, 2.039], [9.539, 7.532, 9.199], [4.318, 8.811, 5.864], [7.535, 9.774, 10.243], [0.901, 6.643, 8.214], [2.79, 4.962, 8.434], [5.084, 9.152, 10.626], [6.441, 7.467, 9.259], [9.464, 8.094, 3.23], [6.817, 8.266, 2.198], [4.76, 4.042, 6.047], [8.205, 6.113, 3.094], [5.524, 2.058, 7.597], [3.742, 3.121, 10.051]], "Si": [[3.149, 8.852, 2.899], [3.627, 8.486, 10.645], [0.755, 1.417, 9.033], [10.201, 7.987, 10.641], [8.373, 8.647, 2.079], [9.147, 1.728, 7.697], [0.473, 3.057, 0.651], [2.449, 3.678, 9.332], [10.226, 7.065, 7.765], [5.048, 5.196, 4.971], [5.783, 3.619, 7.263], [2.122, 6.025, 7.364], [6.269, 9.09, 9.491]], "Zn": [[0.39, 9.174, 3.757], [10.623, 4.399, 6.325], [8.274, 3.586, 0.787], [8.341, 4.519, 8.225], [9.196, 10.514, 9.542], [8.362, 2.974, 5.221], [6.942, 0.855, 10.496], [7.763, 6.513, 10.271], [2.852, 10.357, 5.648], [4.9, 6.125, 9.233], [6.646, 0.61, 6.8], [4.506, 0.576, 8.357], [10.102, 3.966, 3.305], [1.346, 10.121, 0.501], [1.562, 6.109, 4.075], [1.983, 6.023, 0.563]]}}, "structure_relaxed_by_dft": {"cubic_cell_side_angstrom": 10.796, "positions_angstrom": {"B": [[0.451, 9.163, 6.681], [5.58, 4.201, 1.403], [5.323, 9.601, 5.15], [7.308, 4.881, 3.173], [9.258, 6.646, 3.52], [4.282, 7.466, 6.132], [3.415, 4.957, 2.708], [2.16, 9.916, 8.478], [8.769, 0.775, 1.883], [5.805, 8.39, 3.071], [4.862, 2.486, 10.486], [0.352, 1.022, 2.274]], "O": [[1.721, 2.58, 8.366], [5.193, 6.596, 5.645], [10.412, 9.58, 10.577], [4.528, 7.951, 2.811], [7.266, 3.759, 6.625], [0.901, 9.719, 5.522], [0.655, 7.248, 0.36], [8.035, 1.55, 1.052], [2.944, 10.653, 7.533], [9.719, 3.194, 7.76], [0.997, 9.318, 7.912], [10.366, 5.954, 3.813], [5.356, 0.071, 5.513], [10.241, 3.164, 4.931], [1.486, 5.365, 5.949], [8.167, 1.206, 8.852], [8.39, 1.237, 6.25], [6.717, 4.883, 1.726], [5.095, 1.192, 10.187], [2.873, 9.016, 1.186], [0.749, 10.526, 2.349], [10.766, 2.031, 10.272], [8.263, 4.71, 10.114], [2.143, 5.235, 2.329], [3.264, 7.084, 6.975], [9.359, 5.793, 7.155], [2.813, 8.952, 9.334], [6.229, 4.764, 4.084], [1.711, 0.219, 9.573], [10.181, 8.254, 6.642], [5.737, 4.585, 8.515], [8.114, 3.694, 3.227], [9.839, 1.376, 2.536], [10.481, 0.769, 7.969], [8.845, 7.729, 0.791], [1.535, 4.067, 10.577], [4.314, 4.457, 1.819], [1.878, 7.914, 3.408], [5.927, 9.911, 8.16], [3.669, 6.792, 10.568], [1.19, 2.008, 1.718], [3.26, 10.156, 3.711], [10.206, 3.972, 1.332], [3.658, 5.212, 4.037], [5.748, 3.154, 0.514], [6.162, 9.035, 4.212], [8.547, 10.22, 2.053], [9.509, 7.517, 9.182], [4.347, 8.781, 5.806], [7.543, 9.709, 10.201], [0.889, 6.609, 8.15], [2.811, 4.968, 8.375], [5.08, 9.108, 10.592], [6.442, 7.392, 9.261], [9.356, 8.096, 3.296], [6.768, 8.229, 2.115], [4.666, 4.044, 6.118], [8.026, 6.153, 3.311], [5.508, 2.026, 7.6], [3.796, 3.149, 9.971]], "Si": [[3.127, 8.814, 2.875], [3.624, 8.435, 10.601], [0.776, 1.415, 8.989], [10.184, 7.973, 10.615], [8.325, 8.634, 2.081], [9.124, 1.717, 7.617], [0.503, 3.059, 0.637], [2.484, 3.675, 9.27], [10.16, 7.039, 7.74], [4.999, 5.125, 4.976], [5.769, 3.577, 7.247], [2.108, 5.995, 7.292], [6.27, 9.019, 9.464]], "Zn": [[0.336, 9.141, 3.751], [10.525, 4.388, 6.297], [8.235, 3.582, 0.896], [8.254, 4.493, 8.23], [9.183, 10.432, 9.431], [8.291, 2.959, 5.1], [6.952, 0.829, 10.435], [7.738, 6.453, 10.338], [2.859, 10.305, 5.611], [4.916, 6.046, 9.262], [6.651, 0.577, 6.805], [4.49, 0.55, 8.371], [10.104, 3.983, 3.263], [1.35, 10.108, 0.511], [1.5, 6.107, 4.074], [1.978, 5.981, 0.568]]}}, "run_times": ["melt and quench on the learned potential PET-MAD-S 1.6 (with VASP's single points, to correct its pressure), 6 runs (96 to 101 atoms): 2,962 to 5,077 s each on 16 vCPUs (AMD EPYC).", "r²SCAN+rVV10 relaxation in VASP, 6 runs (96 to 101 atoms): 396 to 2,403 s each on 16 vCPUs (AMD EPYC, Intel Xeon).", "r²SCAN response to a field in VASP, 4 runs (96 to 101 atoms): 776 to 1,784 s each on 16 vCPUs (AMD EPYC, Intel Xeon).", "r²SCAN response to a field in VASP (again, by damped steps, as the Born charges had missed their sum rule) (96 atoms): 1,063 s on 16 vCPUs (Intel Xeon).", "r²SCAN+rVV10 force constants in VASP, 4 runs (96 to 101 atoms): 983 to 1,750 s each on 16 vCPUs (AMD EPYC, Intel Xeon).", "r²SCAN+rVV10 elastic constants in VASP, 6 runs (96 to 101 atoms): 1,711 to 4,990 s each on 16 vCPUs (AMD EPYC, Intel Xeon).", "HSE06 levels in VASP, 4 runs (96 to 101 atoms): 137 to 244 s each on 16 vCPUs (AMD EPYC, Intel Xeon).", "r²SCAN optical spectrum in VASP, 4 runs (96 to 101 atoms): 784 to 1,802 s each on 16 vCPUs (AMD EPYC, Intel Xeon)."]}